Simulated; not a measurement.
{"formula": "Ti3VAl2C2", "space_group": "P3m1", "property": "electric field gradients and quadrupole couplings", "method": {"name": "r²SCAN", "program": "dft", "known_error": "In our tests on 74 crystals, 83 quadrupole couplings of various elements lay typically 10% from the measured ones, and within 25% four times in five, though small ones can be far off."}, "notes": ["The gradients are for atoms at rest. Vzz is the tensor's principal value of largest size. A coupling is the size of eQVzz/h, for the isotope's tabulated quadrupole moment Q (Stone, IAEA, INDC(NDS)-0833, 2021). A site's number counts its element's sites in the structure's order."], "caution": "Some of these results are doubtful; see the notes after them.", "values": {"sites": {"Ti1": {"Vzz_1e21_V_per_m2": 2.23, "asymmetry": 0.0, "isotope": "49Ti", "quadrupole_coupling_size_MHz": 13.3, "highest_NQR_line_MHz": 2.85}, "Ti2": {"Vzz_1e21_V_per_m2": 2.62, "asymmetry": 0.0, "isotope": "49Ti", "quadrupole_coupling_size_MHz": 15.7, "highest_NQR_line_MHz": 3.35}, "Ti3": {"Vzz_1e21_V_per_m2": 2.95, "asymmetry": 0.0, "isotope": "49Ti", "quadrupole_coupling_size_MHz": 17.6, "highest_NQR_line_MHz": 3.77}, "V": {"Vzz_1e21_V_per_m2": -0.73, "asymmetry": 0.0, "isotope": "51V", "quadrupole_coupling_size_MHz": 0.917, "highest_NQR_line_MHz": 0.196}, "Al1": {"Vzz_1e21_V_per_m2": -4.15, "asymmetry": 0.0, "Vzz_axis": "along c", "isotope": "27Al", "quadrupole_coupling_size_MHz": 14.7, "highest_NQR_line_MHz": 4.41}, "Al2": {"Vzz_1e21_V_per_m2": -4.26, "asymmetry": 0.0, "Vzz_axis": "along c", "isotope": "27Al", "quadrupole_coupling_size_MHz": 15.1, "highest_NQR_line_MHz": 4.53}, "C1": {"Vzz_1e21_V_per_m2": 0.34, "asymmetry": 0.0}, "C2": {"Vzz_1e21_V_per_m2": 0.15, "asymmetry": 0.0}}}, "structure": {"cell": {"a": 3.006, "c": 13.578}, "sites": [["Ti", "1a", 0, 0, 0], ["Ti", "1a", 0, 0, 0.3368], ["Ti", "1b", "1/3", "2/3", 0.5081], ["V", "1b", "1/3", "2/3", 0.8335], ["Al", "1a", 0, 0, 0.676], ["Al", "1b", "1/3", "2/3", 0.1683], ["C", "1c", "2/3", "1/3", 0.4219], ["C", "1c", "2/3", "1/3", 0.9127]], "relaxed_in": "r²SCAN", "starting_structure": "a calculated one from the Open Quantum Materials Database"}, "ground_state": {"method": "r²SCAN", "program": "dft", "energy_above_hull_meV_per_atom": 17, "magnetic_order": "none"}, "notes_on_the_results": {"notes": ["By Löwdin's projections, Al1's p orbital along the axis of Vzz holds 1.03 electrons, and the two across it 0.69 each on average; Al2's p orbital along the axis of Vzz holds 1.06 electrons, and the two across it 0.69 each on average. These counts move charge from anions to cations, so they compare only between sites with like neighbours, and to about 0.03 electron. In our tests such counts followed large changes of a gradient, but not always those of about 10%.", "At Ti1, Ti2, Ti3, V, C1 and C2, a coarser mesh of k-points may change the gradient by up to a quarter, or by 0.04 × 10²¹ V/m² where it is small."]}, "run_times": {"this_property": ["r²SCAN single point with electric field gradients (8 atoms, 4,374 k-points): 19 s on 16 vCPUs (AMD EPYC).", "r²SCAN single point with electric field gradients (8 atoms, 1,764 k-points): 36 s on 4 vCPUs (AMD EPYC).", "r²SCAN single point (8 atoms, 972 k-points): 24 s on 4 vCPUs (AMD EPYC).", "Together these used 9.1 vCPU-minutes."]}}